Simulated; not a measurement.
{"formula": "CsLiBi2Se4", "space_group": "Cmcm", "property": "relaxed structure and formation energy", "method": {"name": "r²SCAN+rVV10", "program": "dft"}, "notes": ["A learned potential took the relaxation's first steps, and DFT finished it. No distortion of lower symmetry was looked for, except any that an order of spins or orbitals brings, so the crystal may be unstable against one.", "The values with spin–orbit coupling rest on a further run, with no atom moved. All the others leave it out. In our tests on four compounds of Pb, formation energies lay 0.12 eV per atom below measured enthalpies on average without the coupling, and 0.03 below with it.", "The hull is built from a list of measured and predicted phases of these elements, in the same method. Most of those were relaxed by a learned potential and then loosely by DFT, which in a few left the potential's cell as it was.", "Without spin–orbit coupling, which lowers free atoms of Tl, Pb, Bi and Po, the cohesive energy is too high.", "A label such as Se1 counts that element's sites, in the structure's order.", "Our list of phases has no other structure of this formula, so none was compared.", "Its two gaps alone don't show whether spin–orbit coupling has inverted the bands.", "Without spin–orbit coupling, the gap in r²SCAN+rVV10 of a compound of Pb, Bi or Po can be far wider than the real one, as it is in PbTe and Bi₂Te₃.", "With spin–orbit coupling a gap in r²SCAN+rVV10 is usually too narrow, unless the bands are inverted, so it needn't be nearer the real one than the gap without."], "values": {"formation_energy_eV_per_atom": -0.863, "energy_above_hull_meV_per_atom": 21, "cohesive_energy_eV_per_atom": 3.15, "band_gap_eV": 1.06, "gap_is_direct": true, "least_direct_gap_eV": 1.06, "density_g_per_cm3": 6.21, "volume_Å3_per_atom": 29.21, "magnetic_order": "none", "formation_energy_with_spin_orbit_eV_per_atom": -0.792, "band_gap_with_spin_orbit_eV": 0.28, "least_direct_gap_with_spin_orbit_eV": 0.28, "dimensions_of_bonding": 3, "is_polar": false, "nearest_neighbours_Å": {"Li–Se": 2.47, "Bi–Se": 2.9, "Cs–Se": 3.48}, "neighbours": {"Cs": "8 Se (2 at 3.48, 4 at 3.61 and 2 at 4.05 Å) and 3 Li (2 at 3.95 and 1 at 3.99 Å) [1 more Se at 4.56 Å]", "Li": "4 Se (2 at 2.47 and 2 at 2.55 Å) [LiSe₄ tetrahedron, angles 106 to 120°]", "Bi": "6 Se at 2.90 to 3.04 Å [BiSe₆ octahedron, angles 82 to 97°]", "Se1": "4 Bi at 3.04 Å and 2 Cs at 4.05 Å", "Se2": "2 Li at 2.47 Å (120° apart), 2 Bi at 2.93 Å and 2 Cs at 3.48 Å", "Se3": "1 Li at 2.55 Å, 3 Bi (2 at 2.90 and 1 at 2.95 Å) and 2 Cs at 3.61 Å"}, "shortest_distances_of_other_pairs_Å": {"Li–Bi": 3.57}, "lowest_mixture_of_other_formulas": [{"formula": "Cs2Bi4Se7", "space_group": "P2_1/m", "share_of_atoms": 0.812, "formation_energy_eV_per_atom": -0.76, "structure_is_from": "the Materials Project"}, {"formula": "Li2Se", "space_group": "Fm-3m", "share_of_atoms": 0.188, "formation_energy_eV_per_atom": -1.42, "structure_is_from": "the Materials Project"}], "energy_above_that_mixture_meV_per_atom": 21}, "structure": {"cell": {"a": 4.267, "b": 14.63, "c": 14.972}, "sites": [["Cs", "4c", 0, 0.1061, 0.25], ["Li", "4c", 0, 0.8332, 0.25], ["Bi", "8f", 0, 0.3661, 0.0612], ["Se", "4a", 0, 0, 0], ["Se", "4c", 0, 0.4179, 0.25], ["Se", "8f", 0, 0.2602, 0.6063]], "relaxed_in": "r²SCAN+rVV10", "before_relaxation": {"source": "a calculated one from the Alexandria database", "space_group": "Cmcm", "cell": {"a": 4.325, "b": 14.885, "c": 15.137}, "sites": [["Cs", "4c", 0, 0.1056, 0.25], ["Li", "4c", 0, 0.8346, 0.25], ["Bi", "8f", 0, 0.3665, 0.0608], ["Se", "4a", 0, 0, 0], ["Se", "4c", 0, 0.4183, 0.25], ["Se", "8f", 0, 0.258, 0.6055]]}}, "notes_on_the_results": {"notes": ["Through its 4 Se, Li shares edges with 4 Bi, and corners with 2 Li (Li–Se–Li 120°) and 2 Bi. Through its 6 Se, Bi shares edges with 2 Li and 5 Bi, and corners with 1 Li and 3 Bi (Bi–Se–Bi 150 to 180°). That count leaves out Cs.", "The formation energy is relative to bcc Cs, bcc Li, rhombohedral Bi and trigonal Se.", "No moments survive from a start with parallel spins.", "The band gap is direct, at the zone-boundary point k = (0, 1, 0). Here k is in the reciprocal axes of the conventional cell."], "on_the_method": {"known_error": "On compounds with a large volume per atom in our tests, it missed measured formation enthalpies by 0.06 eV per atom and volumes by 1.7% on average. Its competing phases and elements may have used any of our builds. Put on one zero, their energies agreed within 0.13 meV per atom in nine of ten, but about one magnetic run in fifty ended in another state."}}, "run_times": {"relaxation_and_ground_state": ["The learned potential PET-MAD, first guess at the structure, which DFT may not use (16 atoms): 16 s on 4 vCPUs (Intel Xeon).", "r²SCAN+rVV10 single point, 3 runs (16 atoms): from 13 s (12 k-points) to 49 s (24 k-points, spin-polarised) on 4 vCPUs (Intel Xeon), summing to 97 s.", "r²SCAN+rVV10 relaxation (16 atoms, 24 k-points, 6 steps): 19 s on 16 vCPUs (Intel Xeon).", "r²SCAN+rVV10 single point with band energies (16 atoms, 24 k-points, bands at 60 k-points): 17 s on 16 vCPUs (Intel Xeon).", "r²SCAN+rVV10 single point with band energies (16 atoms, 24 k-points, bands at 5 k-points): 22 s on 4 vCPUs (Intel Xeon).", "r²SCAN+rVV10+SOC single point with band energies, 2 runs (16 atoms, 12 k-points): 20 s (bands at 9 k-points) and 41 s (with a search for the band edges over many further k-points) on 16 vCPUs (Intel Xeon).", "Together these used 35 vCPU-minutes."]}}